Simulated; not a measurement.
{"formula": "WAlB", "space_group": "Cmcm", "property": "Seebeck coefficient against doping and temperature", "of": {"carriers": "electrons"}, "method": {"name": "Boltzmann equation at a constant relaxation time, on r²SCAN's bands with spin–orbit coupling", "program": "The DFT code and BoltzTraP2 26.3.1", "known_error": "In our tests on six undoped semimetals at 300 K, it had the wrong sign in four, and missed the measured coefficients by 9 to 177 μV/K. In later tests with the DFT code on ScAs and WSi₂, whose bands overlap by over 1 eV, it had the right signs, and missed their small coefficients by up to 7 μV/K. Our only test on a doped crystal whose bands overlap by over 0.1 eV in r²SCAN was Cu₃SbSe₄, which is really a semiconductor, and there it missed measured coefficients by up to 340 μV/K."}, "notes": ["Each mass is that of one parabolic band with as many electrons and the same conductivity or Seebeck coefficient. Those are of the electrons alone, and count the undoped crystal's own among them.", "The values without an axis are for grains of all orientations side by side.", "While one sign of carrier conducts, the coefficient depends on how the relaxation time changes with energy, and not on its length. The second set of values has scattering in proportion to the density of states, which in doped crystals missed measurements by more, nearly always falling short, and sometimes had the wrong sign. Among undoped semimetals it had the measured sign in CoSi, NbP, NbAs, TaAs and ScAs, but on r²SCAN's bands not in Fe₂VAl.", "Doping only moves the Fermi level in the static crystal's bands, which is crude at 10²¹ per cm³. Phonon drag and polarons are left out, and whether the crystal can be so doped or so heated isn't calculated."], "caution": "Some of these results are doubtful; see the notes after them.", "structure": {"cell": {"a": 3.203, "b": 13.916, "c": 3.105}, "sites": [["W", "4c", 0, 0.0902, 0.25], ["Al", "4c", 0, 0.3001, 0.25], ["B", "4c", 0, 0.4655, 0.25]], "relaxed_in": "r²SCAN", "starting_structure": "a calculated one from the Materials Project"}, "values": {"net_doping_per_cm3": [1e+18, 1e+19, 1e+20, 1e+21], "seebeck_coefficient_microvolt_per_K": {"300 K": [-15, -15, -16, -16], "600 K": [-22, -22, -22, -25], "900 K": [-20, -21, -21, -27]}, "seebeck_coefficient_with_scattering_by_density_of_states_microvolt_per_K": {"300 K": [7, 7, 7, 4], "600 K": [10, 10, 9, 4], "900 K": [9, 9, 8, 2]}, "seebeck_coefficient_by_axis_microvolt_per_K": {"a": {"300 K": [-10, -10, -11, -13], "600 K": [-14, -14, -15, -19], "900 K": [-9, -10, -11, -18]}, "b": {"300 K": [-37, -37, -36, -29], "600 K": [-59, -59, -58, -50], "900 K": [-70, -70, -70, -63]}, "c": {"300 K": [-14, -14, -14, -16], "600 K": [-19, -19, -20, -22], "900 K": [-19, -19, -20, -24]}}, "conductivity_over_relaxation_time_1e18_per_ohm_m_s": {"300 K": [200, 200, 200, 230], "600 K": [200, 200, 210, 230], "900 K": [210, 210, 210, 230]}, "conductivity_over_relaxation_time_by_axis_1e18_per_ohm_m_s": {"a": {"300 K": [320, 320, 330, 360], "600 K": [330, 330, 340, 360], "900 K": [350, 350, 350, 370]}, "b": {"300 K": [80, 81, 83, 110], "600 K": [81, 81, 83, 100], "900 K": [82, 82, 84, 100]}, "c": {"300 K": [190, 190, 190, 220], "600 K": [200, 200, 200, 220], "900 K": [200, 200, 200, 220]}}, "undoped_seebeck_coefficient_microvolt_per_K": {"300 K": -15, "600 K": -22, "900 K": -20}, "undoped_seebeck_coefficient_with_scattering_by_density_of_states_microvolt_per_K": {"300 K": 7, "600 K": 10, "900 K": 9}, "undoped_seebeck_coefficient_by_axis_microvolt_per_K": {"a": {"300 K": -10, "600 K": -14, "900 K": -9}, "b": {"300 K": -37, "600 K": -59, "900 K": -70}, "c": {"300 K": -14, "600 K": -19, "900 K": -19}}, "undoped_conductivity_over_relaxation_time_1e18_per_ohm_m_s": {"300 K": 200, "600 K": 200, "900 K": 210}, "undoped_conductivity_over_relaxation_time_by_axis_1e18_per_ohm_m_s": {"a": {"300 K": 320, "600 K": 330, "900 K": 350}, "b": {"300 K": 80, "600 K": 81, "900 K": 82}, "c": {"300 K": 190, "600 K": 200, "900 K": 200}}, "undoped_carriers_of_each_sign_per_cm3": {"300 K": 1.4e+21, "600 K": 1.5e+21, "900 K": 1.7e+21}, "fermi_level_above_the_conduction_band_bottom_eV": {"300 K": [0.28, 0.28, 0.29, 0.34], "600 K": [0.27, 0.27, 0.28, 0.33], "900 K": [0.26, 0.26, 0.27, 0.32]}, "conductivity_mass_in_electron_masses": {"300 K": [0.34, 0.34, 0.35, 0.39], "600 K": [0.37, 0.37, 0.38, 0.42], "900 K": [0.42, 0.42, 0.42, 0.46]}, "seebeck_mass_in_electron_masses": {"300 K": [1.8, 1.8, 1.8, 1.8], "600 K": [1.7, 1.7, 1.7, 1.7], "900 K": [1.7, 1.7, 1.7, 1.6]}, "highest_power_factor_over_relaxation_time_1e10_W_per_m_K2_s": {"300 K": 6.2, "600 K": 14, "900 K": 16}, "doping_at_that_power_factor_per_cm3": {"300 K": 9e+20, "600 K": 1e+21, "900 K": 1e+21}, "seebeck_coefficient_at_that_power_factor_microvolt_per_K": {"300 K": -17, "600 K": -25, "900 K": -27}, "overlap_of_these_bands_eV": 1.04}, "ground_state": {"method": "r²SCAN", "program": "dft", "energy_above_hull_meV_per_atom": 0, "magnetic_order": "none"}, "notes_on_the_results": {"notes": ["The undoped crystal's own electrons and holes change the coefficient by 10 μV/K or more up to 10²¹ per cm³ at 300 K, up to 10²¹ at 600 K and up to 10²¹ at 900 K, and the second set's often at heavier doping and lower temperature too. Those values hang on the overlap, and on giving electrons and holes the same relaxation time. r²SCAN can close a real gap. HSE06 gives these bands no gap.", "The bands have an overlap of 1.04 eV, against an overlap of 1.00 eV without spin–orbit coupling. A narrow gap or an overlap can change much with the method, and these results with it.", "Within 0.3 eV of their bottom, the conduction bands have minima at a point near k = (0.22, 1, 0) (2 valleys), at a point near k = (0.14, 0.86, 0.2) (4 valleys, 0.04 eV higher), at a point near k = (0.09, 0.39, 0.22) (8 valleys, 0.08 eV higher), at a point near k = (0, 1, 0.22) (2 valleys, 0.22 eV higher) and further off at other points. Here k is in the reciprocal axes of the conventional cell. Valleys with a barrier of under 15 meV between them count as one.", "BoltzTraP2 interpolated the bands from 620 k-points that symmetry leaves distinct, and misses further points in and around the overlap by about 5 meV.", "If the real crystal has a gap, even HSE06 may leave it too narrow or closed, since the structure was relaxed without one, which can move the bonds that set it.", "The undoped values hang on the overlap, and the coefficient above all on the assumption that electrons and holes have the same relaxation time. At 300, 600 and 900 K the two sets disagree even in its sign, so the bands alone don't settle it.", "The highest power factor is sought among the dopings of 10¹⁷ to 10²¹ per cm³ that give the coefficient the carriers' own sign, and leave the Fermi level within 0.5 eV of the overlap. At 600 and 900 K it is still rising at one of those limits. At 300, 600 and 900 K its coefficient is under 100 μV/K in size, so the carriers' own conduction of heat would leave a poor thermoelectric."]}, "run_times": {"this_property": ["r²SCAN+SOC single point with band energies, 3 runs (6 atoms, 720 k-points): from 10 s (bands at 289 k-points) to 14 s (bands at 255 k-points) on 16 vCPUs (AMD EPYC), summing to 35 s.", "BoltzTraP2, band interpolation and Boltzmann transport (6 atoms, 7 bands, 620 irreducible k-points): 8 s on 4 vCPUs (Intel Xeon).", "BoltzTraP2, band interpolation and search for valleys (6 atoms, 7 bands, 620 irreducible k-points): 6 s on 4 vCPUs (Intel Xeon).", "Together these used 10 vCPU-minutes."]}}